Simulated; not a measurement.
{"capacitor": "A film of wurtzite GaN (0001), 8 cation planes thick, at the polar bulk's lattice, between N-ended VN(111) electrodes", "model": "It's a periodic stack at 0 K, which starts as one domain with abrupt, coherent interfaces, though the search may move their outermost anions. One slab of the electrode joins the film's top to the next image's bottom, which shorts the capacitor. The cell's area is 61.4 Å², each plane has 7 of the film's cations, and the electrodes are strained onto it. Unless a change is named, the film starts stoichiometric, in whole bilayers. Polarisation is counted from the flat, layered form's, so it points to the metal-polar face.", "method": "Plane-wave PAW DFT in VASP 6.6.1 at 520 eV, with 4 irreducible k-points, Gaussian smearing of 0.15 eV and no spin. For each face the learned potential PET-MAD proposed structures, from a basin-hopping search of the registry and the outermost atoms' places, at one orientation of the electrode. Where it found several low ones, they were ranked by three DFT steps each, in a film of 6 cation planes whose middle was held as in the bulk. The whole stack's atoms and its third cell vector were then relaxed in r²SCAN+rVV10, with PET-MAD proposing the steps. Every other method is a single point on that structure. A barrier is the distance from the Fermi level to the film's band edge, extrapolated to its outermost cations along the straight line of the electrostatic potential at its middle's atoms, whose slope is the field. In a polar (001) fluorite that line is fitted with a tail from each face, which falls to 31% a plane, so its field is the one that the middle would have without the faces' distortions. r²SCAN+rVV10's edges are those of a crystal that repeats the film's middle, on a Γ-centred mesh and without spin–orbit coupling. Each other method's edges are those, moved by its difference from r²SCAN+rVV10 in the bulk. r²SCAN+rVV10, PBEsol, LDA and RPBE, whose gaps are too small, are each self-consistent in the whole stack. The values with HSE06's edges keep r²SCAN+rVV10's potential and Fermi level in the stack. The polarisation is the Berry phase of the crystal that repeats the middle, and the displacement field adds the electrons' response to the film's field, by PBEsol's optical permittivity. A layer's offset is null where it lacks a fifth or more of the bulk's anions. A contact is a pair within 1.2 times the sum of its covalent radii, and isn't a bond where anions lie between two metals.", "known_errors": "These ideal interfaces miss our marks against measured ones, which are rough, oxidised and full of defects. Our 52 barriers with HSE06's edges are a mean of 0.6 eV (28%) off, counting three that we couldn't calculate as wholly wrong, and their changes between electrodes 0.47 eV (94%), with 71% of signs right. In GaN the Fermi level always came out too near the valence band, by up to 1.2 eV. In our own tests, HSE06 in the whole stack differed from its edges alone by a mean of 0.15 eV, and by up to 0.7 (25%). An electrode twice as thick moved two stacks' barriers by up to 0.07 eV (3%), and Quantum ESPRESSO matched VASP's PBEsol barriers to a mean of 0.01 eV (under 1%). The barriers' changes on switching also miss our mark. Eight are a mean of 0.7 eV (130%) from measured ones, which is worse than guessing no change. SrRuO₃'s screening length on BaTiO₃ is 2.1 and 3.4 times two measured ones. An electrode twice as thick moved two stacks' changes by 0.05 eV (14 and 10%). Faces of nearly the same energy can have very different barriers, and the search can miss a lower one. Between HfO₂, Hf₀.₅Zr₀.₅O₂ and ZrO₂ on one electrode, beyond the usual shift between those films, 30% of the barriers differed by over 0.25 eV (14% of their mean), and the worst by 2.5 eV, which can reverse the change on switching. So such a difference may come from the face that was found, and not from the film or electrode.", "numerical_checks": "The relaxation took 24 DFT points, and left a largest force of 0.029 eV/Å. A single point with spin ended with moments of up to 0.98 µB, on V, and an energy 0.192 eV a cell lower. A finer k-mesh moves PBEsol's barriers by up to 0.002 eV (0.1% of its gap), and the voltage across the film from 0.244 to 0.241 V (by 1%). Spin moves r²SCAN+rVV10's barriers by up to 0.107 eV (4.6% of its gap), and the voltage across the film from 0.327 to 0.228 V (by 30%).", "the_film's_bulk": {"lattice": "stress-free", "atoms_in_its_cell": 4, "that_cell's_r²SCAN+rVV10_edges_A": [3.181, 3.181, 5.181], "angles_deg": [90.0, 90.0, 120.0], "gaps_eV": {"r²SCAN+rVV10": 2.32, "PBEsol": 1.91, "LDA": 1.96, "RPBE": 2.01, "TASK": 3.0, "HSE06": 3.25}, "the_polar_phase's_r²SCAN+rVV10_polarisation_across_the_film_uC_per_cm2": 133.9, "its_PBEsol_optical_permittivity": 5.9}, "the_electrodes": {"crystal": "rock-salt VN", "face": "N-ended VN(111)", "r²SCAN+rVV10_bulk_a_b_c_A": [4.097, 4.097, 4.097], "principal_strains_to_fit_the_film_percent": [-3.2, -3.2], "atomic_planes": 9, "atoms_in_its_first_plane": {"N": 9}}, "on_switching": {"about": "The downward state is the upward one inverted. Each polarity has its own lowest interfaces, so these include any change in their bonding or registry, which a real electrode may not follow. The effective screening length is ε₀ times the barrier's change over the displacement field's, and is negative where that bonding outweighs the imperfect screening.", "either_electrode": {"electron_barrier_with_the_polarisation_pointing_away_less_towards_it_eV": {"r²SCAN+rVV10": -0.33, "PBEsol": -0.24, "LDA": -0.23, "RPBE": -0.26, "the_methods_agree_in_sign": "yes", "PBEsol_on_a_finer_k-mesh": -0.24, "r²SCAN+rVV10_with_spin": -0.23}, "r²SCAN+rVV10_effective_screening_length_A": -0.011}}, "polarised_upwards": {"outcome": "It stays polar, with 100% of the bulk's polarisation across its middle.", "between_the_outermost_cation_planes_A": 18.14, "barriers_at_the_bottom_and_top_eV": {"HSE06's edges on r²SCAN+rVV10's line-up": {"for_electrons": [1.18, 1.51], "for_holes": [2.08, 1.75]}, "r²SCAN+rVV10": {"for_electrons": [0.81, 1.14], "for_holes": [1.51, 1.19]}, "PBEsol": {"for_electrons": [0.64, 0.88], "for_holes": [1.28, 1.04]}, "LDA": {"for_electrons": [0.72, 0.95], "for_holes": [1.26, 1.02]}, "RPBE": {"for_electrons": [0.7, 0.95], "for_holes": [1.33, 1.07]}, "PBEsol_on_a_finer_k-mesh": {"for_electrons": [0.64, 0.88], "for_holes": [1.28, 1.04]}, "r²SCAN+rVV10_with_spin": {"for_electrons": [0.92, 1.15], "for_holes": [1.41, 1.18]}}, "upward_field_in_the_film_MV_per_cm": {"r²SCAN+rVV10": 1.8, "PBEsol": 1.3, "LDA": 1.3, "RPBE": 1.4}, "r²SCAN+rVV10_in_the_middle": {"upward_polarisation_of_its_structure_at_no_field_uC_per_cm2": 134.5, "upward_displacement_field_uC_per_cm2": 135.5, "strain_across_the_film_percent": -0.1}, "r²SCAN+rVV10_cation_planes_from_the_bottom": {"height_A": [0.0, 2.59, 5.18, 7.76, 10.35, 12.94, 15.53, 18.14], "cations'_offset_above_their_layer's_anions_A": [0.65, 0.64, 0.64, 0.64, 0.64, 0.64, 0.64, 0.66], "that_offset_in_the_bulk_A": [0.64, 0.64, 0.64, 0.64, 0.64, 0.64, 0.64, 0.64], "states_at_the_Fermi_level_per_eV_and_cation": [0.0088, 0.00072, 0.00012, 4.8e-05, 0.00014, 0.0006, 0.004, 0.023], "cations'_mean_Bader_charge_e": [1.6, 1.62, 1.62, 1.62, 1.62, 1.62, 1.62, 1.66]}, "r²SCAN+rVV10_interfaces": {"bottom": {"outermost_cations_to_the_electrode's_first_plane_A": 3.08, "that_plane's_buckling_A": 1.15, "outermost_non-metals'_heights_beyond_those_cations_A": {"N": [0.57, 0.58, 0.58, 0.63, 0.66, 0.69, 0.82]}, "contacts_from_the_film_to_the_electrode": [{"pair": "N–N", "per_nm2": 1.6, "shortest_and_mean_A": [1.35, 1.35]}, {"pair": "N–V", "per_nm2": 8.1, "shortest_and_mean_A": [1.92, 2.07]}, {"pair": "Ga–V", "per_nm2": 14.7, "shortest_and_mean_A": [2.86, 3.04]}], "Bader_charge_of_the_electrode's_nearer_half_e_per_nm2": 3.06, "outermost_non-metals'_mean_Bader_charges_e": {"N": -1.48}, "search": "PET-MAD relaxed 192 structures, and DFT tried 3. In J/m² over the chosen one they had 0.15, 0.00, 0.17 in r²SCAN+rVV10, roughly, and -0.11, 0.00, 0.20 on PET-MAD."}, "top": {"outermost_cations_to_the_electrode's_first_plane_A": 1.87, "that_plane's_buckling_A": 0.24, "outermost_non-metals'_heights_beyond_those_cations_A": {"N": [-0.69, -0.69, -0.69, -0.67, -0.66, -0.66, -0.58]}, "contacts_from_the_film_to_the_electrode": [{"pair": "Ga–N", "per_nm2": 11.4, "shortest_and_mean_A": [1.92, 2.03]}, {"pair": "Ga–V", "per_nm2": 9.8, "shortest_and_mean_A": [2.92, 3.09]}], "Bader_charge_of_the_electrode's_nearer_half_e_per_nm2": -5.38, "outermost_non-metals'_mean_Bader_charges_e": {"N": -1.58}, "search": "PET-MAD relaxed 192 structures, and DFT tried 2. In J/m² over the chosen one they had 0.00, 0.33 in r²SCAN+rVV10, roughly, and 0.00, 0.25 on PET-MAD."}}, "r²SCAN+rVV10_structure": {"formula": "N101Ga56V36", "cell_A": [[-1.591, 8.265, 0.0], [-7.953, 2.755, 0.0], [1.27, 0.713, 32.704]], "only_these_atoms_are_printed": "those from 0.7 Å inside the outermost cations' planes to 3.7 Å outside", "atoms_x_y_z_A": "V -6.16 4.79 -3.60; N -4.15 2.52 -3.31; N -7.20 6.32 -3.29; N -1.45 1.71 -3.26; N -2.47 7.28 -3.21; N -4.50 5.36 -3.18; N -5.02 8.13 -3.14; N -1.86 4.40 -3.09; N -7.71 8.99 -3.06; V -3.51 3.98 -2.59; V -1.44 6.07 -2.52; V -3.43 8.57 -2.39; V -6.69 7.68 -2.32; N -6.46 3.91 -2.16; N -6.42 3.69 -0.82; N -3.27 3.71 -0.69; N -7.91 6.56 -0.66; N -1.62 6.39 -0.63; N -1.64 0.90 -0.58; N -6.41 9.07 -0.58; N -4.84 6.52 -0.57; Ga -1.56 2.83 -0.17; Ga -4.79 2.65 -0.11; Ga -1.64 8.24 -0.01; Ga -6.39 5.61 0.00; Ga -3.31 5.56 0.00; Ga -4.85 8.26 0.15; Ga -7.99 8.28 0.16; N -1.61 8.27 17.44; N -8.01 8.25 17.45; N -3.25 5.54 17.45; N -4.80 2.71 17.47; N -1.70 2.75 17.47; N -4.80 8.31 17.48; N -6.41 5.51 17.56; Ga -1.64 6.43 18.06; Ga -8.08 6.44 18.11; Ga -1.59 0.92 18.14; Ga -3.28 3.71 18.15; Ga -4.79 6.50 18.15; Ga -6.38 3.61 18.17; Ga -6.41 9.14 18.18; N -6.06 2.77 19.94; N -1.09 3.66 19.96; N -3.81 4.41 19.97; N -1.70 6.37 19.97; N -6.96 8.24 19.99; N -3.34 1.75 20.01; N -4.42 7.16 20.03; N -0.80 0.85 20.03; N -6.50 5.41 20.18; V -1.80 2.21 20.82; V -7.43 6.68 20.95; V -4.75 5.60 20.97; V -7.99 9.49 21.01; V -2.79 7.42 21.08; V -4.54 2.84 21.10; V -2.21 4.91 21.16; V -7.20 3.86 21.21; V -5.44 8.52 21.25"}}, "notes_on_the_results": {"doubts": ["In this stack, the bottom electrode's plane 2, counted from the film, rearranged, with atoms 1.1 Å (rms) from its crystal's sites.", "In this stack, spin moves r²SCAN+rVV10's barriers by up to 0.107 eV (4.6% of its gap), and the voltage across the film from 0.327 to 0.228 V (by 30%)."]}, "run_times": ["r²SCAN+rVV10 relaxation of the film's bulk crystal in VASP (4 atoms): 376 s on 32 vCPUs (AMD EPYC).", "r²SCAN+rVV10, PBEsol, LDA, RPBE, TASK band edges of the film's bulk crystal in VASP (4 atoms): 32 s on 32 vCPUs (AMD EPYC).", "HSE06 band edges of the film's bulk crystal in VASP (4 atoms): 191 s on 32 vCPUs (AMD EPYC).", "r²SCAN+rVV10 Berry phases and PBEsol optical permittivity of the film's bulk crystal in VASP (4 atoms): 230 s on 32 vCPUs (AMD EPYC).", "r²SCAN+rVV10 relaxation of an electrode's bulk crystal in VASP (8 atoms): 736 s on 16 vCPUs (AMD EPYC).", "search for an interface's structure with the learned potential PET-MAD, 2 runs (137 atoms): 806 to 840 s each on 32 vCPUs (AMD EPYC).", "first relaxation of a capacitor with the learned potential PET-MAD, 5 runs (165 to 193 atoms): 21 to 27 s each on 8 vCPUs (AMD EPYC, Intel Xeon).", "r²SCAN+rVV10 relaxation of a capacitor in VASP, with steps from PET-MAD, 6 runs (165 to 193 atoms): 5,793 to 13,169 s each on 32 vCPUs (AMD EPYC, Intel Xeon).", "r²SCAN+rVV10 single point of a capacitor in VASP, with Bader charges by critic2 (193 atoms): 3,709 s on 32 vCPUs (AMD EPYC).", "PBEsol, LDA, RPBE single points of a capacitor in VASP (193 atoms): 3,357 s on 32 vCPUs (AMD EPYC).", "PBEsol single point of a capacitor in VASP (193 atoms): 1,886 s on 32 vCPUs (AMD EPYC).", "r²SCAN+rVV10 single point of a capacitor with spin in VASP (193 atoms): 9,906 s on 32 vCPUs (AMD EPYC).", "single points of a capacitor in VASP, with no result: 4,778 s on 32 vCPUs (AMD EPYC).", "r²SCAN+rVV10 band edges and Berry phase of a crystal that repeats the film's middle in VASP (4 atoms): 34 s on 32 vCPUs (AMD EPYC)."]}